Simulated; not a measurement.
{"formula": "MgCdGe2As4", "space_group": "I-4", "property": "point defect", "of": {"defect": "Mg vacancy"}, "method": {"name": "r²SCAN+rVV10 supercell at one k-point, searched from several starting structures in PBEsol, corrected for its size, and set against HSE06's band edges", "program": "VASP 6.6.1, with our DFT code for the band edges and the permittivity, and pydefect 0.10.1 for the correction", "known_error": "This sort of defect wasn't checked systematically, but donors' levels deeper than 0.1 eV were 0.4 eV from measured ones on average, and anion vacancies' 0.6 eV; formation energies were 0.5 eV off for Schottky and Frenkel pairs, nearly all in halides, and a like calculation of neutral oxygen vacancies was 0.8 eV off."}, "notes": ["Charges from +2 to −2 were calculated, in a supercell of 48 atoms whose images lie 10.9 Å apart. There, at one mean-value k-point, away from Γ, VASP relaxed 19 defect structures with PBEsol, and then, with r²SCAN+rVV10, the best at each charge that the defect held. A relaxation stops, often at its first step in the second functional, once it is predicted to gain under 4 meV more in the first or 8 meV in the second, and that gain is counted. One that runs out of steps may have up to 50 meV left. The size correction (after Kumagai and Oba) uses a static permittivity of 13.7 to 13.9 by axis.", "At a charge of 0 or above, the vacancy's holes can bond the anions around it in many ways. So further starting structures brought those anions together, or moved one towards the empty site. The most promising new structures, if any, were also relaxed in r²SCAN+rVV10, and count where it finds them clearly lower. A still lower one isn't ruled out."], "caution": "Some of these results are doubtful; see the notes after them.", "structure": {"cell": {"a": 5.949, "c": 11.142}, "sites": [["Mg", "2a", 0, 0, 0], ["Cd", "2c", 0, 0.5, 0.25], ["Ge", "2b", 0, 0, 0.5], ["Ge", "2d", 0, 0.5, 0.75], ["As", "8g", 0.2232, 0.2532, 0.6232]], "relaxed_in": "r²SCAN+rVV10", "starting_structure": "a calculated one from the Open Quantum Materials Database"}, "values": {"host_band_gap_eV": 1.11, "stable_charges": null, "transition_levels": [{"charges": "0/-1", "above_valence_band_eV": null, "below_conduction_band_eV": null}, {"charges": "-1/-2", "above_valence_band_eV": 0.24, "below_conduction_band_eV": 0.87}], "formation_energy_with_fermi_level_at_valence_band_top_eV": {"0": null, "-1": 2.3, "-2": 2.54}, "formation_energy_with_fermi_level_in_mid_gap_eV": 1.43, "growth_for_these_energies": {"favours_the_defect": "most", "chemical_potentials_from_elements_at_0_K_eV": {"Mg": -1.26}, "in_equilibrium_with": ["the phases into which the crystal would decompose, in its place", "solid GeAs₂ from the Materials Project", "solid GeAs from the Materials Project", "solid Mg₃As₂ from the Materials Project"]}, "unpaired_electrons": {"-1": 1, "-2": 0}}, "ground_state": {"method": "r²SCAN+rVV10", "program": "our DFT code", "energy_above_hull_meV_per_atom": 6, "magnetic_order": "none"}, "notes_on_the_results": {"notes": ["Aligned by the mean electrostatic potential, HSE06's valence-band top lies 0.16 eV below r²SCAN+rVV10's, and its conduction-band bottom 0.18 eV above r²SCAN+rVV10's, whose gap is 0.78 eV with the supercell's settings. Unless it is said below, a deep level stays put while those edges move, so its depth changes by that edge's shift.", "The level (0/−1) isn't given: a further hole may well be held like the one before it, but this method can't show how deeply. At a charge of −1 the hole has a wide orbital made of the band's own states, so that hole's energy is counted from the valence-band top, and moves with it from r²SCAN to HSE06.", "At a charge of −2, its 4 nearest As (at first 2.60 Å away) move about 0.3 Å inwards. At a charge of −1, with one unpaired electron and 38% of the atoms' spin on three As, its 4 nearest As (at first 2.60 Å away) move about 0.3 Å inwards. At a charge of +1, with one unpaired electron and 48% of the atoms' spin on two Ge and one As, one As atom nearby moves 2.5 Å, into the empty site, and then has 3 As at 2.50 to 2.57 Å. At a charge of +2, one As atom nearby moves 2.5 Å, into the empty site, and then has 3 As at 2.49 to 2.56 Å.", "These energies put the crystal 6 meV per atom above its competing phases of other formulas, which is within the functional's error, so it is taken as level with them, which narrows the chemical potentials' range or fixes them.", "The following capture's numbers are only for information, and aren't settled, since a carrier has a wide orbital, which so small a cell confines. At a charge of −1 the defect can capture an electron from the conduction-band bottom, which frees 0.87 eV. The atoms then move, by 1.4 amu^½ Å in mass-weighted distance, and give 0.10 eV to phonons, so the emission peaks at 0.77 eV. Of that relaxation, 0.03 eV is the correction for the cell's size, mostly for the ions' polarisation beyond it. The motion and its forces are only those within the cell. They relax too little within the cell for the phonons' energy to be told from noise, but by a classical estimate the band is 0.17 eV wide at half its height at 300 K. As it came, that energy is 22 meV, for a Huang–Rhys factor of 4.7, which is only for information. The two states' parabolas cross 1.5 eV up, which is the classical barrier to capture without light. Any error in HSE06's gap passes into these energies.", "These further numbers aren't settled. By r²SCAN+rVV10's own states, at +2, +1, 0, −1 and −2, (0/−1) lies 0.03 eV inside the valence band, and (+1/−1) lies 0.11 eV above the valence-band top. A carrier in a wide orbital is counted from its band edge there, and moves with it from r²SCAN to HSE06. The energy of so spread a hole depends on the cell. At its one k-point, the perfect crystal's highest filled level lies 0.33 eV below the valence-band top.", "The energy at a charge of +2 turns on whether one of its orbitals shifts with a band edge from r²SCAN to HSE06, so neither that nor its levels are settled. Whether a charge more positive than 0 is stable isn't known, since that turns on an energy that this method can't give.", "These numbers aren't settled, and are only for information. The charges that came out stable are +2, +1, −1 and −2. With the Fermi level at the valence-band top, the formation energy came out at 1.99 eV at a charge of +2, 2.08 eV at +1 and 2.28 eV or less at 0. A bound isn't a run's energy, but that of the next charge with a weakly bound carrier added. Counted from the valence-band top, the runs put the level (+2/+1) at 0.09 eV and the level (+1/−1) at 0.11 eV.", "At a charge of +1 and +2 it has in effect become As on Mg's site beside a vacancy of As. No barrier to that change was calculated, so a plain vacancy may persist, with other levels. Only the nearest neighbours are listed, so longer bonds may be left out.", "The remaining notes are on the crystal's structure and ground state.", "At its size, the gap in r²SCAN+rVV10 is typically 20 to 40% too narrow, by our tests, and can be under half the real one."]}, "run_times": {"this_property": ["Our DFT code, r²SCAN single point, 2 runs (8 atoms): 10 s (4×4×4 k-mesh) and 13 s (200 k-points) on 4 vCPUs.", "Our DFT code, r²SCAN single point with band energies, 3 runs (8 atoms): from 9 s (128 k-points, bands at 3 k-points) to 23 s (128 k-points, bands at 97 k-points) on 4 vCPUs, summing to 45 s.", "Our DFT code, HSE06 single point with band energies (8 atoms, 75 k-points, bands at 2 k-points): 60 s on 16 vCPUs (AMD EPYC).", "Our DFT code, r²SCAN DFPT Γ-point phonons, permittivity and Born charges with their ground state (8 atoms, 200 k-points, further k-points of its own for the field's response): 2.7 min on 16 vCPUs (AMD EPYC).", "pydefect, finite-size charge corrections, 19 runs: 2 to 3 s each on 4 vCPUs, summing to 50 s.", "Its runs, timed or not, include those on the perfect crystal, and any on an element, but not those behind its hull of competing phases."]}}